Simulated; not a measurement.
{"formula": "Hf6Rh5Pd", "space_group": "Immm", "property": "orbital make-up of the electronic states", "method": {"name": "r²SCAN, with Löwdin's projections of the states", "program": "our DFT code", "known_error": "In our tests on 61 crystals, our DFT code and VASP agreed within 0.05 eV on a centre and 1 point on a share nine times in ten, but another choice of orbitals often changes a share by 10 to 60% of itself, and typically moves a centre by 0.1 eV, or by 0.3 for an early metal's d and 0.7 for a metal's p."}, "notes": ["Our DFT code projects the states on free atoms' orbitals, made orthogonal by Löwdin's method, and our own script averages over energy, so counts and shares are approximate.", "A shell's centre is the mean energy of the middle 80% of its filled states, over all its element's atoms, and its marks are the means around their 10% and 90% points. Its count includes its share of the bonds, so a formally empty shell has one too.", "Energies are from the Fermi level, and states are counted down to −12 eV, or −17 for Hf 5d. A shell may have gaps between its marks, so its centre is a mean and needn't be a level. Weight in a distant band can pull a mark far out, and the centre too.", "Densities of states are of both spins, and are converged to about 5%, except beside narrow peaks and in dips. Those at the Fermi level are averaged over about 0.1 eV, so beside a steep edge they take in its tail.", "The rest of the states lies in shells that aren't named, such as most elements' outer s, or in no orbital, as between the atoms. Most metals' empty p shells aren't projected on, so their neighbours' counts and shares take in part of that weight.", "These states are calculated without spin–orbit coupling, which would split Hf 5d."], "structure": {"cell": {"a": 4.571, "b": 6.585, "c": 13.885}, "sites": [["Hf", "4g", 0, 0.25, 0], ["Hf", "8l", 0, 0.2481, 0.3328], ["Rh", "2b", 0, 0.5, 0.5], ["Rh", "4i", 0, 0, 0.1598], ["Rh", "4j", 0.5, 0, 0.322], ["Pd", "2c", 0.5, 0.5, 0]], "relaxed_in": "r²SCAN", "starting_structure": "a calculated one from the Alexandria database"}, "values": {"filled_shells": {"Hf 5d": {"electrons_per_atom": 2.8, "centre_eV": -3.2, "lower_mark_eV": -5.2, "upper_mark_eV": -0.5}, "Rh 4d": {"electrons_per_atom": 8.3, "centre_eV": -3.42, "lower_mark_eV": -4.9, "upper_mark_eV": -1.8}, "Pd 4d": {"electrons_per_atom": 9.2, "centre_eV": -4.25, "lower_mark_eV": -5.3, "upper_mark_eV": -2.3}}, "states_at_the_fermi_level_per_eV_per_atom": 0.65, "mean_states_per_eV_per_atom_in_ranges_from_the_fermi_level": {"−1.5 to 0 eV": 0.48, "−0.3 to 0 eV": 0.6, "0 to 0.3 eV": 0.88, "0 to 1.5 eV": 1.08}, "shares_at_the_fermi_level_percent": {"Hf 5d": 51, "Rh 4d": 30, "Pd 4d": 2, "the rest": 16}, "states_at_the_fermi_level_per_eV_per_atom_of_its_element": {"Hf 5d": 0.67, "Rh 4d": 0.48, "Pd 4d": 0.17}}, "ground_state": {"method": "r²SCAN", "program": "our DFT code", "energy_above_hull_meV_per_atom": 69, "magnetic_order": "none"}, "notes_on_the_results": {"notes": ["Within 1.5 eV of the Fermi level the density of states, per eV and atom and averaged over about 0.1 eV, is highest (1.32) at +1.00 eV. Within 1.5 eV of the Fermi level it is lowest (0.22) at −1.30 eV.", "The remaining notes are on the crystal's structure and ground state.", "The crystal's relaxation began in space group C2/m with 12 atoms in the primitive cell, and ended within 0.03 Å of the higher symmetry of space group Immm."]}, "run_times": {"this_property": ["Our DFT code, r²SCAN single point with density of states (12 atoms, 288 k-points, 1,815-point k-mesh for the density of states): 2.8 min on 16 vCPUs (Intel Xeon)."]}}